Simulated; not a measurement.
{"material": "amorphous MgO on monolayer MoTe₂", "family": "amorphous insulators on monolayer channels", "design": {"channel": "MoTe2", "host": "Mg", "guest": null, "share": 0.5, "nitrogen": 0}, "what": "one periodic stack of amorphous MgO and monolayer MoTe₂, with two interfaces", "formula": "Mg90Mo12H8O94Te24", "method": "A stack is periodic, with one perfect trigonal prismatic sheet of 12 formula units between the two faces of a film of the insulator. The film was melted and quenched alone by the learned potential PET-MAD, with every mass set to 25 u, and four hydrogens on each face, which extra anions balance (two H₂O in an oxide). Restraints kept it within 21 Å, the anions apart, and each hydrogen on an anion near its face. That potential, with D3's dispersion, laid the sheet on the film and set the stack's height. Then r²SCAN+rVV10 relaxed its atoms for up to about eight steps at Γ, and r²SCAN at one other k-point lined up the sheet and the film's middle by the potentials at their atoms. The insulator's edges are medians over 6 cells of the glass alone, which PET-MAD quenched and r²SCAN relaxed. They are from PBE0 with 1/ε∞ of exact exchange, in one snapshot of PET-MAD's zero-point and 300 K vibrations. The sheet is cut from the 2H crystal, as r²SCAN+rVV10 relaxes that. Its edges are the free sheet's in HSE06, each moved as spin–orbit coupling moves r²SCAN's. The code is our DFT code, but for the crystal, the spin–orbit shifts and the glass's ε∞, which are VASP's.", "check_against_measurements": {"summary": "This method failed its check, against 20 barriers for holes by photoemission on MoS₂ and WS₂ of one or more layers. A change of insulator was 1.31 eV off (root mean square), where 0.5 was allowed and predicting no change gives 1.28. The values were 1.0 eV off, and the worst, one each of TiO₂ and ZnO, 2.5 eV. Three changes of channel on silica were 0.95 eV off, against 0.57. Six conduction edges by internal photoemission were from 0.4 eV too low to 1.4 eV too high. These figures are from before hydrogen was tethered to the anions in the melt. The channel's gap, which the barrier for electrons subtracts, is unchecked, as are the density, the permittivity and the bonds.", "properties": {}}, "caveats": ["The barriers rest on the dipoles of the film's faces, which the potential and the assumed amount of hydrogen set, and the standard errors leave that out. The potential feels no long-range field, and nothing keeps a film unpolarised. So a stack's barriers are for the film's middle, between faces whose own can differ by 2 eV. An insulator that is grown on a sheet may meet it quite differently, and its screening of the sheet's gap isn't included.", "A stack has a gap if r²SCAN gives it over 0.3 eV at its one k-point. The others are averaged in, and the mean is unsound if they are the majority.", "By our own rule, a cell is partly crystallised if its cations' strongest Bragg peak is over half a perfect crystal's. Glassy ones have 0.15 to 0.4 of it, and some lie between.", "The hybrid's gaps of these glasses can miss those of real films by about 2 eV either way. Silica's is 9.9 eV against a measured 8.9 (Afanas'ev and Stesmans, 2000).", "The quick quench leaves defects in some films, such as molecules of water, or silicon with under four anions."], "this_stack": {"electron_barrier_ev": 2.724, "hole_barrier_ev": 1.563, "r2scan_gap_at_one_k_point_ev": 1.219}, "mean_of_all_stacks": {"electron_barrier_ev": 2.377, "hole_barrier_ev": 1.91, "percent_with_a_gap": 100.0}, "partly_crystallised": false, "strongest_bragg_peak_of_the_cations": 0.199, "closest_pair_across_without_hydrogen": {"atoms": "Te–O", "angstrom": 2.87}, "hydrogens_on_no_anion": 0, "quench_ps": 15.3, "structure_from_learned_potential": {"lattice_angstrom": [[12.271, 0.0, 0.0], [-6.135, 10.627, 0.0], [0.0, 0.0, 26.075]], "sites_fractional": [["Mo", 0.1847, 0.6896, 0.0643], ["Te", 0.8482, 0.3538, 0.9948], ["Te", 0.8523, 0.3586, 0.132], ["Mo", 0.3517, 0.0229, 0.0643], ["Te", 0.0186, 0.6899, 0.995], ["Te", 0.0181, 0.6882, 0.1329], ["Mo", 0.1858, 0.1876, 0.0622], ["Te", 0.8522, 0.8553, 0.9955], ["Te", 0.8509, 0.8526, 0.1345], ["Mo", 0.351, 0.5252, 0.0619], ["Te", 0.0159, 0.1849, 0.9949], ["Te", 0.0208, 0.189, 0.131], ["Mo", 0.5192, 0.8579, 0.0648], ["Te", 0.1832, 0.5244, 0.9949], ["Te", 0.1841, 0.5208, 0.1324], ["Mo", 0.5219, 0.3558, 0.0623], ["Te", 0.1848, 0.0194, 0.9943], ["Te", 0.1857, 0.0239, 0.1329], ["Mo", 0.6851, 0.6887, 0.0638], ["Te", 0.353, 0.357, 0.9942], ["Te", 0.3561, 0.3596, 0.128], ["Mo", 0.8528, 0.0197, 0.0658], ["Te", 0.5204, 0.6927, 0.9943], ["Te", 0.5162, 0.6889, 0.1313], ["Mo", 0.685, 0.1896, 0.0655], ["Te", 0.3522, 0.8559, 0.9955], ["Te", 0.3511, 0.856, 0.1335], ["Mo", 0.8515, 0.5232, 0.0632], ["Te", 0.5188, 0.1857, 0.9947], ["Te", 0.5178, 0.1902, 0.1333], ["Mo", 0.0184, 0.8559, 0.0646], ["Te", 0.6862, 0.5236, 0.9936], ["Te", 0.6851, 0.5217, 0.1324], ["Mo", 0.0171, 0.3551, 0.0627], ["Te", 0.6903, 0.0251, 0.9987], ["Te", 0.6863, 0.0232, 0.1345], ["O", 0.6351, 0.1603, 0.2914], ["O", 0.979, 0.3951, 0.4541], ["O", 0.4923, 0.8668, 0.289], ["Mg", 0.1612, 0.6728, 0.7134], ["Mg", 0.1501, 0.205, 0.3742], ["O", 0.8807, 0.2987, 0.3431], ["Mg", 0.4473, 0.6867, 0.2845], ["O", 0.6276, 0.1464, 0.453], ["Mg", 0.4815, 0.6358, 0.5817], ["Mg", 0.3746, 0.3935, 0.6574], ["Mg", 0.5984, 0.8785, 0.7639], ["Mg", 0.4459, 0.2441, 0.7263], ["Mg", 0.6555, 0.549, 0.2828], ["O", 0.059, 0.0001, 0.2676], ["Mg", 0.2303, 0.5158, 0.7619], ["O", 0.1214, 0.4211, 0.5964], ["O", 0.2641, 0.5425, 0.2919], ["O", 0.4265, 0.9881, 0.3746], ["O", 0.3041, 0.0885, 0.4559], ["Mg", 0.9968, 0.4292, 0.5468], ["Mg", 0.4886, 0.3638, 0.5766], ["O", 0.0295, 0.7262, 0.8323], ["O", 0.5618, 0.7037, 0.7639], ["O", 0.5888, 0.956, 0.8962], ["O", 0.8771, 0.2466, 0.531], ["O", 0.655, 0.9715, 0.5854], ["O", 0.1851, 0.7903, 0.4433], ["Mg", 0.7453, 0.6986, 0.5918], ["Mg", 0.7752, 0.1558, 0.5901], ["Mg", 0.0344, 0.1974, 0.8724], ["Mg", 0.138, 0.4983, 0.8798], ["Mg", 0.5372, 0.3242, 0.8522], ["O", 0.1869, 0.6096, 0.8176], ["O", 0.0485, 0.4044, 0.7272], ["Mg", 0.9366, 0.7138, 0.7641], ["O", 0.1523, 0.7028, 0.6412], ["Mg", 0.4709, 0.905, 0.571], ["O", 0.308, 0.3858, 0.3754], ["O", 0.7529, 0.4351, 0.6923], ["O", 0.9973, 0.6044, 0.7442], ["O", 0.5117, 0.4851, 0.8586], ["O", 0.0393, 0.9698, 0.4815], ["O", 0.7412, 0.4259, 0.4674], ["O", 0.1304, 0.9717, 0.658], ["Mg", 0.7264, 0.9026, 0.5377], ["O", 0.7538, 0.6276, 0.7576], ["Mg", 0.5021, 0.0378, 0.8654], ["Mg", 0.3736, 0.9304, 0.3029], ["Mg", 0.5271, 0.8637, 0.3662], ["O", 0.3908, 0.9584, 0.6276], ["O", 0.27, 0.1309, 0.7588], ["O", 0.7731, 0.9271, 0.7999], ["Mg", 0.9013, 0.4312, 0.7184], ["Mg", 0.6108, 0.1408, 0.3721], ["Mg", 0.3733, 0.8872, 0.4406], ["O", 0.5168, 0.5536, 0.4501], ["O", 0.3919, 0.7276, 0.5972], ["Mg", 0.8164, 0.3144, 0.8659], ["O", 0.3858, 0.4466, 0.5839], ["Mg", 0.5146, 0.5158, 0.7757], ["Mg", 0.8683, 0.0832, 0.705], ["Mg", 0.732, 0.3824, 0.6225], ["Mg", 0.9296, 0.2584, 0.7752], ["O", 0.8164, 0.6859, 0.5248], ["O", 0.8618, 0.9006, 0.5819], ["Mg", 0.9661, 0.8503, 0.537], ["O", 0.1958, 0.2538, 0.2341], ["O", 0.5969, 0.7289, 0.5254], ["Mg", 0.2928, 0.5557, 0.3726], ["Mg", 0.6711, 0.0124, 0.4459], ["Mg", 0.2138, 0.7883, 0.8162], ["O", 0.19, 0.8021, 0.3115], ["Mg", 0.1632, 0.6319, 0.2977], ["Mg", 0.2577, 0.152, 0.2746], ["Mg", 0.6702, 0.0182, 0.2873], ["O", 0.9211, 0.2572, 0.2413], ["Mg", 0.85, 0.7088, 0.3707], ["O", 0.138, 0.6068, 0.5289], ["O", 0.314, 0.6444, 0.7063], ["O", 0.6598, 0.4873, 0.5939], ["Mg", 0.6225, 0.0905, 0.6848], ["Mg", 0.1197, 0.9246, 0.3187], ["O", 0.3677, 0.073, 0.2637], ["O", 0.8231, 0.378, 0.7912], ["O", 0.3817, 0.9279, 0.514], ["O", 0.6328, 0.5303, 0.3575], ["Mg", 0.7791, 0.5142, 0.5315], ["O", 0.3076, 0.4123, 0.7815], ["Mg", 0.4706, 0.6906, 0.4688], ["O", 0.4638, 0.2107, 0.5502], ["Mg", 0.9845, 0.2275, 0.4692], ["O", 0.5465, 0.3628, 0.7812], ["Mg", 0.1684, 0.9604, 0.7293], ["O", 0.3004, 0.5693, 0.4495], ["Mg", 0.7858, 0.2954, 0.4783], ["Mg", 0.1437, 0.5642, 0.4572], ["Mg", 0.6627, 0.195, 0.7793], ["Mg", 0.3829, 0.8084, 0.665], ["O", 0.8744, 0.1912, 0.8488], ["O", 0.5121, 0.852, 0.4411], ["O", 0.863, 0.6995, 0.6451], ["O", 0.9141, 0.1619, 0.6364], ["O", 0.0905, 0.8148, 0.5644], ["Mg", 0.9394, 0.8725, 0.67], ["Mg", 0.9546, 0.4469, 0.3854], ["O", 0.2294, 0.1006, 0.3493], ["O", 0.9889, 0.8845, 0.7493], ["O", 0.4173, 0.3274, 0.2875], ["O", 0.4057, 0.2469, 0.6497], ["Mg", 0.4867, 0.6517, 0.697], ["Mg", 0.091, 0.7176, 0.3795], ["O", 0.0074, 0.1582, 0.7551], ["Mg", 0.6848, 0.6677, 0.4798], ["Mg", 0.8985, 0.9535, 0.4373], ["O", 0.0259, 0.8398, 0.3797], ["O", 0.1727, 0.3643, 0.8831], ["O", 0.0914, 0.2608, 0.3156], ["O", 0.328, 0.9704, 0.837], ["O", 0.1465, 0.1591, 0.5735], ["O", 0.0825, 0.078, 0.8485], ["O", 0.9837, 0.1262, 0.4067], ["Mg", 0.674, 0.8783, 0.6446], ["Mg", 0.9607, 0.0024, 0.7928], ["O", 0.6575, 0.1986, 0.6233], ["Mg", 0.7465, 0.7841, 0.7553], ["O", 0.6899, 0.0271, 0.368], ["Mg", 0.4733, 0.1427, 0.6163], ["Mg", 0.1918, 0.2437, 0.7489], ["O", 0.7769, 0.1684, 0.7305], ["O", 0.5517, 0.62, 0.2558], ["O", 0.1843, 0.2903, 0.4857], ["Mg", 0.3311, 0.429, 0.4504], ["Mg", 0.5945, 0.6495, 0.3867], ["O", 0.7151, 0.4232, 0.274], ["O", 0.5098, 0.4996, 0.6999], ["Mg", 0.0367, 0.3776, 0.2954], ["O", 0.2497, 0.8506, 0.7422], ["O", 0.8853, 0.4823, 0.5803], ["Mg", 0.3734, 0.1172, 0.387], ["Mg", 0.9832, 0.6577, 0.609], ["Mg", 0.4627, 0.3794, 0.3584], ["Mg", 0.9943, 0.545, 0.8155], ["O", 0.8088, 0.0125, 0.4816], ["Mg", 0.7011, 0.4373, 0.3966], ["O", 0.5709, 0.0045, 0.8003], ["O", 0.5217, 0.1381, 0.7281], ["Mg", 0.011, 0.1403, 0.2583], ["O", 0.2014, 0.2821, 0.6753], ["Mg", 0.2176, 0.1483, 0.6391], ["Mg", 0.2058, 0.883, 0.6225], ["Mg", 0.2787, 0.3831, 0.2921], ["Mg", 0.069, 0.324, 0.6613], ["O", 0.8889, 0.5654, 0.3709], ["Mg", 0.8827, 0.5708, 0.2919], ["O", 0.1357, 0.5779, 0.375], ["Mg", 0.3211, 0.3787, 0.8535], ["Mg", 0.4128, 0.9886, 0.7662], ["Mg", 0.1918, 0.1315, 0.502], ["Mg", 0.2109, 0.6076, 0.5967], ["O", 0.6242, 0.2239, 0.8583], ["O", 0.8343, 0.0146, 0.2854], ["O", 0.5407, 0.2686, 0.3701], ["Mg", 0.2396, 0.0781, 0.8334], ["Mg", 0.7995, 0.3146, 0.2786], ["O", 0.6081, 0.6983, 0.6359], ["Mg", 0.4618, 0.1135, 0.4943], ["O", 0.7626, 0.7703, 0.4162], ["O", 0.3568, 0.2331, 0.8728], ["O", 0.4732, 0.6848, 0.3578], ["Mg", 0.5456, 0.2615, 0.2877], ["Mg", 0.9689, 0.0812, 0.5871], ["O", 0.5583, 0.9024, 0.6928], ["Mg", 0.8797, 0.1353, 0.3517], ["Mg", 0.1968, 0.7855, 0.5183], ["Mg", 0.8782, 0.8812, 0.2747], ["Mg", 0.7208, 0.4551, 0.763], ["Mg", 0.1406, 0.9297, 0.4368], ["O", 0.8326, 0.7069, 0.2921], ["Mg", 0.2084, 0.3435, 0.5606], ["O", 0.9696, 0.4653, 0.8821], ["O", 0.9952, 0.5086, 0.2756], ["Mg", 0.7252, 0.0211, 0.844], ["Mg", 0.6939, 0.5628, 0.6765], ["O", 0.8058, 0.9063, 0.6939], ["H", 0.3827, 0.0623, 0.2282], ["H", 0.5422, 0.6094, 0.2192], ["H", 0.2373, 0.2726, 0.2013], ["H", 0.9417, 0.2965, 0.2081], ["H", 0.0075, 0.7443, 0.8652], ["H", 0.5519, 0.5577, 0.8803], ["H", 0.3367, 0.2166, 0.9087], ["H", 0.557, 0.8771, 0.9136]]}, "structure_after_r2scan": {"lattice_angstrom": [[12.271, 0.0, 0.0], [-6.135, 10.627, 0.0], [0.0, 0.0, 26.075]], "sites_fractional": [["Mo", 0.2017, 0.7464, 0.0627], ["Te", 0.8634, 0.4101, 0.9948], ["Te", 0.8705, 0.4154, 0.134], ["Mo", 0.3676, 0.0783, 0.0636], ["Te", 0.0335, 0.7451, 0.9942], ["Te", 0.0362, 0.7467, 0.1327], ["Mo", 0.2044, 0.2453, 0.0621], ["Te", 0.8661, 0.9114, 0.9946], ["Te", 0.868, 0.91, 0.1339], ["Mo", 0.3667, 0.5792, 0.0628], ["Te", 0.0311, 0.2411, 0.9951], ["Te", 0.0366, 0.2458, 0.1291], ["Mo", 0.5363, 0.9155, 0.0639], ["Te", 0.2004, 0.579, 0.9939], ["Te", 0.2, 0.5789, 0.132], ["Mo", 0.5374, 0.4151, 0.0642], ["Te", 0.2014, 0.0769, 0.9939], ["Te", 0.2012, 0.0774, 0.1318], ["Mo", 0.702, 0.7446, 0.0643], ["Te", 0.3709, 0.4137, 0.9941], ["Te", 0.3699, 0.4153, 0.1309], ["Mo", 0.8645, 0.0749, 0.0649], ["Te", 0.536, 0.7471, 0.9958], ["Te", 0.5337, 0.7464, 0.1323], ["Mo", 0.7028, 0.2472, 0.0669], ["Te", 0.3706, 0.9142, 0.9943], ["Te", 0.3676, 0.9118, 0.1325], ["Mo", 0.8681, 0.5788, 0.064], ["Te", 0.5377, 0.2473, 0.9965], ["Te", 0.5327, 0.2459, 0.1339], ["Mo", 0.034, 0.912, 0.0633], ["Te", 0.7025, 0.5796, 0.9946], ["Te", 0.7032, 0.5795, 0.1339], ["Mo", 0.0327, 0.4133, 0.0623], ["Te", 0.7038, 0.0845, 0.9966], ["Te", 0.7008, 0.0777, 0.1353], ["O", 0.6294, 0.1517, 0.2894], ["O", 0.9729, 0.3831, 0.4535], ["O", 0.4879, 0.8571, 0.2863], ["Mg", 0.1625, 0.6672, 0.7143], ["Mg", 0.1444, 0.1947, 0.3731], ["O", 0.8734, 0.2895, 0.3419], ["Mg", 0.4421, 0.6758, 0.2811], ["O", 0.6215, 0.1351, 0.4515], ["Mg", 0.4791, 0.6256, 0.5822], ["Mg", 0.3748, 0.3818, 0.6582], ["Mg", 0.6033, 0.8701, 0.7641], ["Mg", 0.4432, 0.2282, 0.7277], ["Mg", 0.649, 0.5417, 0.2807], ["O", 0.0552, 0.9919, 0.2653], ["Mg", 0.2304, 0.5067, 0.7623], ["O", 0.1192, 0.4098, 0.5961], ["O", 0.2581, 0.5327, 0.2892], ["O", 0.4203, 0.9776, 0.3729], ["O", 0.2974, 0.0753, 0.4547], ["Mg", 0.9934, 0.418, 0.5467], ["Mg", 0.4875, 0.3535, 0.5757], ["O", 0.027, 0.714, 0.8352], ["O", 0.563, 0.6935, 0.7651], ["O", 0.5997, 0.9503, 0.9028], ["O", 0.8717, 0.2358, 0.5314], ["O", 0.652, 0.9613, 0.5859], ["O", 0.1791, 0.7773, 0.4422], ["Mg", 0.743, 0.6888, 0.5927], ["Mg", 0.7724, 0.1454, 0.5909], ["Mg", 0.0395, 0.1916, 0.8708], ["Mg", 0.14, 0.4888, 0.8811], ["Mg", 0.5373, 0.3119, 0.8533], ["O", 0.1875, 0.5995, 0.8199], ["O", 0.0475, 0.3921, 0.7279], ["Mg", 0.9358, 0.7022, 0.7667], ["O", 0.1491, 0.6918, 0.6419], ["Mg", 0.4679, 0.8934, 0.5702], ["O", 0.3022, 0.3761, 0.3733], ["O", 0.755, 0.4254, 0.6933], ["O", 1.0, 0.5955, 0.7469], ["O", 0.5163, 0.476, 0.8597], ["O", 0.0335, 0.9583, 0.4811], ["O", 0.7371, 0.4158, 0.4671], ["O", 0.1286, 0.9604, 0.6593], ["Mg", 0.723, 0.8938, 0.5374], ["O", 0.7526, 0.6143, 0.7608], ["Mg", 0.5053, 0.026, 0.8682], ["Mg", 0.3693, 0.9212, 0.3012], ["Mg", 0.5225, 0.852, 0.3638], ["O", 0.3881, 0.9464, 0.6273], ["O", 0.2676, 0.1197, 0.7608], ["O", 0.7744, 0.9134, 0.8037], ["Mg", 0.9051, 0.4257, 0.7195], ["Mg", 0.6054, 0.1312, 0.3707], ["Mg", 0.3679, 0.8754, 0.439], ["O", 0.5116, 0.5436, 0.4496], ["O", 0.3883, 0.7162, 0.5968], ["Mg", 0.8173, 0.304, 0.8669], ["O", 0.3843, 0.4352, 0.5843], ["Mg", 0.5187, 0.5062, 0.7764], ["Mg", 0.8708, 0.0732, 0.7068], ["Mg", 0.732, 0.3723, 0.6232], ["Mg", 0.9279, 0.2482, 0.7761], ["O", 0.8111, 0.676, 0.5249], ["O", 0.8578, 0.8911, 0.5823], ["Mg", 0.962, 0.8402, 0.5373], ["O", 0.1888, 0.2455, 0.2314], ["O", 0.5917, 0.7202, 0.5249], ["Mg", 0.2881, 0.547, 0.3706], ["Mg", 0.6643, 0.0003, 0.4444], ["Mg", 0.2112, 0.7777, 0.8191], ["O", 0.1856, 0.793, 0.3094], ["Mg", 0.1567, 0.622, 0.2955], ["Mg", 0.2542, 0.144, 0.2717], ["Mg", 0.6646, 0.01, 0.2862], ["O", 0.9144, 0.2512, 0.2389], ["Mg", 0.845, 0.7001, 0.3694], ["O", 0.1348, 0.5952, 0.5283], ["O", 0.3139, 0.6362, 0.7073], ["O", 0.6576, 0.4757, 0.5948], ["Mg", 0.621, 0.0793, 0.6861], ["Mg", 0.1169, 0.917, 0.3172], ["O", 0.3648, 0.0654, 0.2616], ["O", 0.8247, 0.3659, 0.7926], ["O", 0.378, 0.915, 0.5128], ["O", 0.6257, 0.5196, 0.3555], ["Mg", 0.7764, 0.5049, 0.5315], ["O", 0.3057, 0.4023, 0.7836], ["Mg", 0.4639, 0.6803, 0.4692], ["O", 0.4598, 0.1984, 0.5498], ["Mg", 0.9762, 0.2138, 0.4693], ["O", 0.5459, 0.3487, 0.7821], ["Mg", 0.1666, 0.9502, 0.7308], ["O", 0.2953, 0.5595, 0.4469], ["Mg", 0.779, 0.2835, 0.4786], ["Mg", 0.138, 0.5525, 0.4562], ["Mg", 0.6616, 0.1806, 0.7812], ["Mg", 0.3847, 0.7974, 0.6641], ["O", 0.8768, 0.1828, 0.8508], ["O", 0.5059, 0.8392, 0.4383], ["O", 0.8609, 0.6892, 0.6458], ["O", 0.9126, 0.1514, 0.6379], ["O", 0.0872, 0.8041, 0.5642], ["Mg", 0.9376, 0.8611, 0.6716], ["Mg", 0.9452, 0.4357, 0.3858], ["O", 0.2267, 0.0946, 0.3465], ["O", 0.9869, 0.8723, 0.7513], ["O", 0.4118, 0.3205, 0.2836], ["O", 0.4039, 0.2335, 0.6509], ["Mg", 0.4875, 0.6418, 0.6982], ["Mg", 0.0858, 0.7072, 0.3779], ["O", 0.0076, 0.1472, 0.7592], ["Mg", 0.6795, 0.6584, 0.4797], ["Mg", 0.8932, 0.9433, 0.4369], ["O", 0.022, 0.8308, 0.3778], ["O", 0.178, 0.3572, 0.8875], ["O", 0.084, 0.2504, 0.3143], ["O", 0.33, 0.9599, 0.8408], ["O", 0.144, 0.1479, 0.5737], ["O", 0.0824, 0.065, 0.8524], ["O", 0.9784, 0.1155, 0.4056], ["Mg", 0.6752, 0.8693, 0.6451], ["Mg", 0.9614, 0.9899, 0.796], ["O", 0.6555, 0.1886, 0.6249], ["Mg", 0.748, 0.7726, 0.7576], ["O", 0.6843, 0.0172, 0.3662], ["Mg", 0.4714, 0.131, 0.6158], ["Mg", 0.1917, 0.2341, 0.7499], ["O", 0.773, 0.1498, 0.7337], ["O", 0.5388, 0.6021, 0.2492], ["O", 0.1808, 0.2799, 0.4852], ["Mg", 0.3258, 0.4188, 0.4489], ["Mg", 0.588, 0.6384, 0.386], ["O", 0.7086, 0.4151, 0.2704], ["O", 0.5096, 0.489, 0.701], ["Mg", 0.0292, 0.3688, 0.2959], ["O", 0.2456, 0.841, 0.7457], ["O", 0.8835, 0.4731, 0.5801], ["Mg", 0.3672, 0.1068, 0.3859], ["Mg", 0.9807, 0.6475, 0.6093], ["Mg", 0.4558, 0.3689, 0.3553], ["Mg", 0.9947, 0.5346, 0.818], ["O", 0.8031, 0.0028, 0.4805], ["Mg", 0.6928, 0.4278, 0.3968], ["O", 0.57, 0.9881, 0.8042], ["O", 0.5199, 0.1231, 0.7313], ["Mg", 0.0053, 0.1323, 0.2569], ["O", 0.2003, 0.271, 0.6762], ["Mg", 0.2156, 0.1368, 0.6392], ["Mg", 0.2032, 0.8722, 0.6224], ["Mg", 0.269, 0.3719, 0.2913], ["Mg", 0.069, 0.3147, 0.6612], ["O", 0.8818, 0.5553, 0.3693], ["Mg", 0.8755, 0.5607, 0.2908], ["O", 0.1272, 0.5652, 0.3725], ["Mg", 0.3258, 0.3736, 0.8553], ["Mg", 0.4124, 0.9732, 0.769], ["Mg", 0.1868, 0.1204, 0.5014], ["Mg", 0.2072, 0.5967, 0.5963], ["O", 0.6252, 0.2123, 0.8613], ["O", 0.8294, 0.0068, 0.2829], ["O", 0.5339, 0.2585, 0.3679], ["Mg", 0.2408, 0.0684, 0.835], ["Mg", 0.793, 0.3061, 0.2771], ["O", 0.606, 0.6888, 0.6361], ["Mg", 0.4554, 0.1008, 0.4935], ["O", 0.7573, 0.7601, 0.4153], ["O", 0.3572, 0.2257, 0.8739], ["O", 0.4692, 0.6735, 0.3542], ["Mg", 0.5404, 0.2529, 0.2858], ["Mg", 0.9666, 0.0718, 0.5877], ["O", 0.5575, 0.8914, 0.6936], ["Mg", 0.8741, 0.1261, 0.351], ["Mg", 0.1926, 0.7737, 0.5177], ["Mg", 0.8754, 0.8742, 0.2744], ["Mg", 0.7198, 0.4417, 0.764], ["Mg", 0.1335, 0.9159, 0.4368], ["O", 0.8253, 0.6987, 0.2905], ["Mg", 0.207, 0.333, 0.5603], ["O", 0.9706, 0.4541, 0.8851], ["O", 0.9885, 0.4995, 0.2727], ["Mg", 0.7297, 0.0118, 0.8463], ["Mg", 0.6923, 0.5502, 0.6766], ["O", 0.8042, 0.8953, 0.696], ["H", 0.3831, 0.0538, 0.2267], ["H", 0.488, 0.5378, 0.2246], ["H", 0.2333, 0.2714, 0.1995], ["H", 0.9434, 0.3046, 0.2091], ["H", 0.005, 0.7347, 0.8677], ["H", 0.5632, 0.5528, 0.8787], ["H", 0.3327, 0.2044, 0.9093], ["H", 0.5535, 0.8597, 0.9017]]}, "definitions": "The barrier for holes is the channel's valence edge less the insulator's, and that for electrons is the insulator's conduction edge less the channel's. By our own rule, the glass's valence edge passes over one filled level for every 20 anions, which in oxides usually puts it 0.2 to 0.7 eV under the highest, and with nitrogen can put it further. Its conduction edge passes over up to as many empty levels that are spread over fewer than ten atoms.", "run_times": ["r²SCAN and HSE06 on the channel in our DFT code, 2 runs (3 to 12 atoms): 17 to 235 s each on 16 vCPUs (AMD EPYC, Intel Xeon).", "melt, quench and vibrations of the glass with PET-MAD, 6 runs (132 atoms): 2,167 to 2,276 s each on 4 vCPUs (AMD EPYC).", "r²SCAN relaxation of the glass in our DFT code, 6 runs (132 atoms): 111 to 925 s each on 16 vCPUs (AMD EPYC, Intel Xeon).", "levels of the glass in our DFT code, once with HSE06 and twice with dielectric-dependent PBE0, 6 runs (132 atoms): 323 to 548 s each on 16 vCPUs (AMD EPYC).", "melt and quench of the film with PET-MAD, 16 runs (192 atoms): 2,750 to 3,723 s each on 4 vCPUs (AMD EPYC).", "relaxation of the sheet on the film with PET-MAD and D3, 16 runs (228 atoms): 575 to 1,003 s each on 4 vCPUs (AMD EPYC).", "r²SCAN+rVV10 relaxation of the stack in our DFT code, 16 runs (228 atoms): 122 to 346 s each on 16 vCPUs (AMD EPYC, Intel Xeon)."]}